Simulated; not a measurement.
{"formula": "K4P2S6·4H2O", "space_group": "P2_1/c", "property": "effective masses", "method": {"name": "r²SCAN without spin–orbit coupling or phonons, as the bare bands' conductivity masses, averaged over each edge's carriers at 300 K", "program": "The DFT code and BoltzTraP2 26.3.1", "known_error": "We have no test on bands as narrow as its holes', whose masses depend strongly on the functional, and whose real carriers often hop as small polarons, while in our tests the electrons' masses of 12 semiconductors were 8% off HSE06's."}, "notes": ["A carrier's mass is the harmonic mean over directions.", "The distance to the next band is the least at one k-point, among the states within 0.1 eV of the edge.", "Values are capped at 50 mₑ. A heavier mass is only rough, and the interpolation's noise can make it far too light.", "Coordinates of k are in the reciprocal axes of the conventional cell.", "The remaining notes are on the crystal's structure and ground state.", "The gap in r²SCAN is typically 20 to 30% too narrow, by our tests."], "values": {"electron_mass_mₑ": 0.8, "electron_masses_by_direction_mₑ": {"along b": 0.57, "at 19° from the normal to the bc plane": 0.6, "at 19° from c": 3.1}, "electron_density_of_states_mass_mₑ": 1.5, "effective_density_of_conduction_states_at_300_K_per_cm3": 4.5e+19, "conduction_bottom_at": "near k = (0.1, 0, −0.43)", "distance_to_the_next_conduction_band_eV": 0.02, "hole_mass_mₑ": 4.5, "hole_masses_by_direction_mₑ": {"along b": 2.9, "at 7° from the normal to the bc plane": 3.2, "at 7° from c": "over 50"}, "hole_density_of_states_mass_mₑ": 6.5, "effective_density_of_valence_states_at_300_K_per_cm3": 4.2e+20, "valence_top_at": "zone-boundary point k = (0.5, 0, 0)", "distance_to_the_next_valence_band_eV": 0.0}, "structure": {"cell": {"a": 7.919, "b": 11.332, "c": 11.64, "beta": 129.11}, "sites": [["K", "4e", -0.0002, 0.2255, 0.4003], ["K", "4e", 0.4806, 0.6514, 0.5303], ["H", "4e", 0.087, 0.004, 0.9153], ["H", "4e", 0.1351, 0.0128, 0.71], ["H", "4e", 0.2312, 0.0536, 0.0765], ["H", "4e", 0.3289, 0.5132, 0.2129], ["P", "4e", 0.3583, 0.5348, 0.8865], ["O", "4e", 0.2165, 0.0517, 0.9865], ["O", "4e", 0.2669, 0.5359, 0.26], ["S", "4e", 0.1603, 0.6236, 0.9109], ["S", "4e", 0.2108, 0.1105, 0.2563], ["S", "4e", 0.4869, 0.6445, 0.8225]], "relaxed_in": "r²SCAN", "starting_structure": "a calculated one from the Materials Project"}, "ground_state": {"method": "r²SCAN", "program": "dft", "energy_above_hull_meV_per_atom": 7, "magnetic_order": "none"}, "notes_on_the_results": {"notes": ["Holes, whose edge lies at the zone-boundary point k = (0.5, 0, 0): 2.91 mₑ along b, 3.25 at 7° from the normal to the bc plane and 53 at 7° from c, with a harmonic mean of 4.48. Their density-of-states mass, with all bands and valleys, is 6.54 mₑ. At the edge's own wavevector, the next band lies 0.18 eV lower. Among the states within 0.1 eV of the edge, that vertical distance falls to zero."]}, "run_times": {"this_property": ["r²SCAN single point with band energies, 7 runs (48 atoms, 12 k-points): from 11 s (bands at 2 k-points) to 81 s (bands at 320 k-points) on 16 vCPUs (AMD EPYC), summing to 6.3 min.", "BoltzTraP2, band interpolation and Boltzmann transport (48 atoms, 10 bands, 579 irreducible k-points): 11 s on 4 vCPUs (Intel Xeon).", "Together these used 1.7 vCPU-hours."]}}